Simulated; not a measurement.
{"material": "amorphous Sb₂₆Si₇Te₆₇", "family": "selector and phase-change alloys", "design": {"base": "Te", "second": "Si", "second_percent": 7, "third": "Sb", "third_percent": 26, "fourth": null, "fourth_percent": 0}, "nominal_atomic_percent": {"Sb": 26.0, "Si": 7.0, "Te": 67.0}, "method": "One cell of this glass, which learned potentials quenched from the melt and DFT then relaxed. One cell's values scatter about the glass's. The melts were cooled under a load, which was chosen to bring six trial glasses near their measured densities. So fast a quench leaves more disorder than a real glass has, and the composition may really crystallise or unmix. VASP then calculated the cells in r²SCAN+rVV10 at one k-point, without spin. A cell counts as relaxed if no force is over 0.15 eV/Å. A learned potential proposes how the ions follow a strain or a field, and directions in which it slides are pinned. That can leave one cell's modulus a fifth too high. The moduli are Voigt's averages, an upper bound. Neighbours are counted within 0.4 Å of the sum of their covalent radii but not across four-membered rings, and their means are over the atoms. The mean bond length averages each kind of bond's median. The formation energy is from the elements' crystals and molecules, whose runs had their own cutoff and k-meshes, with no correction. The electrons' responses are plain r²SCAN's. The spectrum is of independent electrons on a finer mesh, with the empty bands raised by HSE06's shift. Tauc's line is fitted where α is 100,000 to 400,000 per cm. The index is at 1550 nm, from that spectrum alone. The index leaves out the defects' absorption, below the Tauc gap or under 0.25 eV in r²SCAN. A nearly gapless cell's index can be a fifth from the others'.", "check_against_measurements": {"summary": "Against measurements on chalcogenide films and glasses, this method's mean error, and its root-mean-square error in a change, were: density 3% low and 4% (32 cases, and 1 with no value); Young's modulus 14% low and 20% (32 cases); index 7% high and 11% (18 cases); dielectric constant κ 4% high and 24% (8 cases, and 2 with no value); Tauc gap 22% low and 29% (27 cases). Over amorphous materials of all sorts, they were 1% high and 2% for 50 bond lengths, and 1% high and 13% for 53 coordination numbers. Between like materials the Tauc gap did no better than predicting no change. There were too few cases to judge dielectric constant κ. No formation energy or thermal conductivity was compared.", "properties": {"density": {"bar": "met", "least_change_taken_as_resolved": "10%"}, "Young's modulus": {"bar": "missed, with an error in a change of 20%, against a bar of 13% and 44% for predicting no change", "least_change_taken_as_resolved": "22%"}, "refractive index": {"bar": "missed, with an error in a change of 11%, against a bar of 3.5% and 22% for predicting no change", "least_change_taken_as_resolved": "13%"}, "mean bond length": {"bar": "missed, with an error in a change of 2.7% among films, against a bar of 2% and 22% for predicting no change", "least_change_taken_as_resolved": "4%"}, "mean coordination number": {"bar": "missed, with an error in a change of 13% (15% among films), against a bar of 10% and 69% for predicting no change", "least_change_taken_as_resolved": "17%"}}, "failed": {"Tauc gap, between like materials": "an error in a change of 29%, against a bar of 9% and 24% for predicting no change"}}, "atoms_in_the_cell": {"Sb": 26, "Si": 7, "Te": 67}, "density_g_per_cm3": 5.662, "youngs_modulus_gpa": 23.651, "mean_coordination": 2.7, "mean_bond_length_angstrom": 2.836, "formation_energy_ev_per_atom": 0.003, "bulk_modulus_gpa": 19.367, "shear_modulus_gpa": 9.121, "failures": [], "structure_from_the_learned_potential": {"cubic_cell_side_angstrom": 15.049, "positions_angstrom": {"Sb": [[4.288, 13.273, 2.879], [6.07, 3.168, 1.566], [13.66, 6.21, 11.171], [2.059, 8.781, 4.873], [2.131, 8.758, 9.01], [5.782, 8.327, 11.005], [11.789, 2.893, 9.656], [5.662, 9.59, 6.688], [5.453, 14.067, 6.642], [12.842, 14.471, 4.455], [9.664, 8.558, 8.995], [1.2, 1.918, 10.956], [11.547, 14.066, 0.393], [4.335, 1.841, 4.965], [13.803, 3.03, 2.104], [5.642, 14.94, 10.325], [7.229, 5.665, 7.396], [8.134, 7.591, 0.736], [12.598, 2.685, 13.443], [8.984, 10.689, 12.279], [13.99, 13.958, 8.403], [13.041, 10.609, 10.642], [11.96, 7.544, 2.808], [14.765, 2.933, 6.069], [10.694, 3.268, 4.802], [10.698, 14.077, 11.475]], "Si": [[2.719, 10.984, 0.673], [3.245, 0.375, 14.104], [5.598, 0.274, 14.217], [11.137, 11.461, 3.52], [9.639, 10.722, 1.897], [4.179, 3.638, 12.854], [1.979, 8.795, 12.772]], "Te": [[0.904, 12.113, 14.374], [10.063, 1.428, 13.812], [8.973, 12.648, 0.486], [2.073, 14.403, 1.038], [14.616, 4.165, 9.456], [6.338, 12.004, 4.889], [1.198, 0.771, 8.28], [9.103, 5.695, 3.111], [6.389, 2.52, 13.271], [5.546, 6.235, 1.262], [12.268, 1.439, 6.606], [4.261, 12.89, 8.911], [11.04, 9.074, 0.535], [7.244, 10.528, 9.936], [9.83, 4.546, 7.432], [4.746, 7.896, 4.643], [7.897, 13.884, 8.696], [14.679, 8.317, 2.21], [14.742, 9.637, 13.247], [6.599, 13.593, 12.642], [3.405, 10.331, 11.321], [12.407, 12.545, 13.204], [14.2, 0.942, 0.022], [2.607, 10.705, 6.892], [8.065, 6.422, 10.065], [11.356, 1.657, 2.463], [0.914, 5.924, 2.131], [6.59, 0.245, 1.487], [8.3, 1.003, 4.528], [9.286, 3.902, 0.886], [11.201, 4.861, 11.583], [13.145, 12.307, 2.193], [2.095, 11.386, 3.107], [2.914, 8.557, 0.057], [14.773, 5.527, 13.747], [6.944, 9.389, 13.78], [3.385, 3.549, 6.947], [13.639, 9.234, 8.225], [2.784, 14.445, 5.434], [11.95, 6.967, 8.123], [12.399, 5.082, 0.158], [2.719, 14.543, 11.836], [13.065, 4.872, 4.612], [4.459, 6.058, 13.605], [3.554, 3.45, 10.423], [0.807, 6.829, 6.699], [10.24, 13.216, 5.08], [11.078, 12.241, 9.252], [2.294, 2.73, 14.22], [14.46, 12.642, 5.96], [13.011, 0.696, 11.086], [0.324, 12.153, 10.028], [7.655, 9.619, 2.874], [11.783, 9.468, 4.9], [3.276, 2.846, 2.559], [5.06, 11.829, 0.509], [9.15, 1.93, 10.729], [4.555, 7.345, 8.529], [10.695, 8.519, 11.806], [8.723, 1.444, 7.948], [6.919, 3.43, 4.369], [8.512, 5.482, 13.791], [2.048, 6.617, 11.53], [6.15, 2.628, 8.055], [0.352, 1.254, 3.873], [1.997, 5.106, 4.762], [8.24, 8.159, 6.245]]}}, "structure_relaxed_by_dft": {"cubic_cell_side_angstrom": 15.173, "positions_angstrom": {"Sb": [[4.297, 13.4, 2.846], [6.173, 3.442, 1.558], [13.725, 6.358, 11.083], [2.217, 8.666, 4.785], [2.033, 8.667, 8.795], [5.78, 8.534, 11.349], [11.952, 2.863, 9.728], [5.734, 9.636, 6.791], [5.578, 14.103, 6.789], [13.059, 14.777, 4.497], [9.722, 8.662, 9.058], [1.152, 2.028, 10.936], [11.547, 14.423, 0.429], [4.618, 1.978, 5.115], [13.67, 3.343, 2.271], [5.486, 14.952, 10.451], [7.254, 5.727, 7.405], [8.259, 7.615, 0.756], [12.738, 2.89, 13.539], [9.191, 10.823, 12.445], [14.092, 14.076, 8.534], [13.222, 10.783, 10.916], [11.899, 7.588, 2.801], [14.788, 2.876, 6.339], [10.723, 3.562, 5.006], [10.794, 14.109, 11.555]], "Si": [[2.62, 11.005, 0.791], [3.165, 0.411, 14.102], [5.524, 0.382, 14.265], [11.475, 11.58, 3.487], [9.84, 10.889, 1.954], [4.1, 3.725, 12.877], [2.036, 8.903, 12.959]], "Te": [[0.863, 12.189, 14.525], [10.075, 1.697, 13.8], [9.123, 12.775, 0.455], [2.061, 14.51, 0.929], [14.756, 4.289, 9.444], [6.4, 12.165, 4.872], [1.187, 0.782, 8.297], [9.118, 5.537, 3.36], [6.331, 2.659, 13.422], [5.65, 6.382, 1.34], [12.373, 1.405, 6.784], [4.27, 12.848, 8.942], [11.254, 9.277, 0.558], [7.315, 10.678, 10.222], [9.877, 4.592, 7.553], [4.951, 7.899, 4.733], [7.962, 13.975, 8.829], [14.711, 7.731, 2.527], [14.862, 9.673, 13.372], [6.559, 13.755, 12.787], [3.589, 10.489, 11.789], [12.517, 12.64, 13.271], [14.153, 1.213, 0.275], [2.547, 10.663, 6.77], [8.134, 6.51, 10.093], [10.636, 1.1, 2.672], [0.685, 5.281, 1.773], [6.355, 0.291, 1.473], [8.821, 14.556, 3.959], [9.328, 3.758, 0.696], [11.328, 4.923, 11.574], [13.297, 12.736, 2.147], [2.043, 11.495, 3.223], [2.686, 8.526, 0.244], [14.823, 5.708, 13.676], [7.176, 9.548, 14.075], [3.411, 3.868, 6.787], [13.754, 9.331, 8.474], [3.0, 14.825, 5.443], [12.007, 7.133, 8.095], [12.431, 5.251, 0.046], [2.624, 14.634, 11.833], [13.116, 5.057, 4.94], [4.287, 6.132, 13.745], [3.6, 3.429, 10.42], [1.009, 6.868, 6.773], [10.624, 13.029, 5.453], [11.258, 12.333, 9.386], [2.178, 2.759, 14.195], [14.61, 12.872, 5.99], [13.118, 0.676, 11.274], [0.406, 12.169, 10.002], [7.896, 9.772, 2.957], [12.494, 9.64, 4.723], [3.368, 2.951, 2.67], [5.001, 11.739, 0.564], [9.268, 1.994, 10.72], [4.697, 7.574, 8.741], [10.893, 8.657, 11.868], [8.723, 1.378, 7.969], [7.173, 3.649, 4.283], [8.694, 5.581, 13.864], [2.082, 6.7, 11.717], [6.177, 2.632, 7.902], [0.191, 1.444, 3.887], [2.154, 4.997, 4.396], [8.314, 8.239, 6.367]]}}, "run_times": ["melt and quench on a learned NEP in LAMMPS, and an anneal on PET-MAD-S 1.6, 6 runs (100 atoms): 786 to 1,069 s each on 4 vCPUs (AMD EPYC, Intel Xeon).", "r²SCAN+rVV10 relaxation in VASP, 5 runs (100 atoms): 1,194 to 3,934 s each on 16 vCPUs (AMD EPYC, Intel Xeon).", "r²SCAN response to a field in VASP, with no result, 2 runs: 127 to 180 s each on 16 vCPUs (AMD EPYC).", "r²SCAN+rVV10 elastic constants in VASP, 5 runs (100 atoms): 1,015 to 2,028 s each on 16 vCPUs (AMD EPYC, Intel Xeon).", "HSE06 levels in VASP, 3 runs (100 atoms): 156 to 267 s each on 16 vCPUs (AMD EPYC, Intel Xeon).", "r²SCAN optical spectrum in VASP, 3 runs (100 atoms): 754 to 1,086 s each on 16 vCPUs (AMD EPYC, Intel Xeon).", "r²SCAN response to a field in VASP (100 atoms): 9,425 s on 16 vCPUs (AMD EPYC).", "r²SCAN+rVV10 force constants in VASP (100 atoms): 1,157 s on 16 vCPUs (AMD EPYC)."]}